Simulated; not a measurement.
{"series": "A free film of Hf0.5Zr0.5O2, 6 layers of cations thick, with 4 in each, at its crystal's own lattice, doped with 1 × (1 Ba for Hf and 1 O vacancy) in the cell", "what_changes": "the phase and its face", "about": "These values are gathered from the members' own records, and the series may have further members that aren't given here. A pair of members is compared in the methods that have both. The methods disagree on it if two put it in opposite orders, each by more than any stated margin, and it's otherwise too close to tell if one is within that margin. Signs are counted likewise. A percentage is null where the mean size is within the margin. Agreement between methods doesn't show that they're right.", "quantities": [{"quantity": "the segregation energy from the middle to the top layer, in eV for each atom of the first-named dopant", "methods_and_checks": ["Single points, in VASP unless another code is named, on r²SCAN+rVV10 structures that the learned potential PET-MAD searched, at 0 K with static nuclei. One-shot HSE06 is HSE06's energy and levels on r²SCAN+rVV10's orbitals, without self-consistency. Each member is in the lowest form that was found to keep its phase and its dopants' depth, and their sites in those needn't be alike. r²SCAN+rVV10's segregation energies, against 4 estimated from annealed surfaces (Y in ZrO2 and Al2O3, Ca in MgO and Mg in Al2O3): 143% off on average (our mark is 50%), and 3 are too large in size; 4 of 4 have the right sign. This missed our marks. Their trends across dopants, and the solution energies, are unchecked. A search with twice the effort, from another seed, found a lower form, by over 0.05 eV a cell, in 3 of 35 of the dopants' depths that keep their phase. The largest gain was 1.05 eV a cell, or 70% of their mean solution energy."], "members": [{"member": "monoclinic (P2₁/c), (-111)", "r²SCAN+rVV10": -3.058, "r²SCAN": -3.063, "PBEsol": -2.864, "LDA": -2.917, "one-shot HSE06": -3.121}, {"member": "monoclinic (P2₁/c), (001)", "note": "Its record lists doubts.", "r²SCAN+rVV10": -3.324, "r²SCAN": -3.302, "PBEsol": -3.147, "LDA": -3.368, "one-shot HSE06": -3.353}, {"member": "polar orthorhombic (Pca2₁), (001), with 2 × (OH⁻ added on the polarisation's positive face and H⁺ added on its negative one)", "note": "Its record lists doubts. With the dopants in the middle, the bonds of a face's layer change by 0.46 Å, though the film passes our mark, so the values that count from it include that rearrangement. Its top is the polarisation's negative face.", "r²SCAN+rVV10": -2.706, "r²SCAN": -2.575, "PBEsol": -2.367, "LDA": -2.552, "one-shot HSE06": -2.474}, {"member": "polar orthorhombic (Pca2₁), (100)", "note": "Its record lists doubts.", "r²SCAN+rVV10": -2.837, "r²SCAN": -2.742, "PBEsol": -2.573, "LDA": -2.781, "one-shot HSE06": -2.758}, {"member": "tetragonal (P4₂/nmc), (101)", "note": "The film leaves its phase with the dopants in the middle, so no value here counts from that. The undoped film may have such a lower form too, whether or not its own record has found one, so this doesn't show that the dopants cause it."}], "agreement": {"margin": 0.03, "all methods": {"on_each_member's_sign": {"agree": 4, "disagree": 0}, "on_each_pair's_order": {"agree": 6, "disagree": 0}}, "r²SCAN against r²SCAN+rVV10": {"on_each_member's_sign": {"agree": 4, "disagree": 0}, "on_each_pair's_order": {"agree": 6, "disagree": 0}, "mean_difference": 0.0607, "mean_absolute_difference_as_percent_of_the_mean_size": 2.1, "mean_absolute_difference_in_changes_between_members_as_percent_of_their_mean_size": 23.2}, "PBEsol against r²SCAN+rVV10": {"on_each_member's_sign": {"agree": 4, "disagree": 0}, "on_each_pair's_order": {"agree": 6, "disagree": 0}, "mean_difference": 0.244, "mean_absolute_difference_as_percent_of_the_mean_size": 8.2, "mean_absolute_difference_in_changes_between_members_as_percent_of_their_mean_size": 26.8}, "LDA against r²SCAN+rVV10": {"on_each_member's_sign": {"agree": 4, "disagree": 0}, "on_each_pair's_order": {"agree": 6, "disagree": 0}, "mean_difference": 0.0767, "mean_absolute_difference_as_percent_of_the_mean_size": 3.3, "mean_absolute_difference_in_changes_between_members_as_percent_of_their_mean_size": 32.7}, "one-shot HSE06 against r²SCAN+rVV10": {"on_each_member's_sign": {"agree": 4, "disagree": 0}, "on_each_pair's_order": {"agree": 6, "disagree": 0}, "mean_difference": 0.0547, "mean_absolute_difference_as_percent_of_the_mean_size": 3.4, "mean_absolute_difference_in_changes_between_members_as_percent_of_their_mean_size": 47.9}}}, {"quantity": "the segregation energy from the middle to the second layer, in eV for each atom of the first-named dopant", "methods_and_checks": ["Single points, in VASP unless another code is named, on r²SCAN+rVV10 structures that the learned potential PET-MAD searched, at 0 K with static nuclei. One-shot HSE06 is HSE06's energy and levels on r²SCAN+rVV10's orbitals, without self-consistency. Each member is in the lowest form that was found to keep its phase and its dopants' depth, and their sites in those needn't be alike. r²SCAN+rVV10's segregation energies, against 4 estimated from annealed surfaces (Y in ZrO2 and Al2O3, Ca in MgO and Mg in Al2O3): 143% off on average (our mark is 50%), and 3 are too large in size; 4 of 4 have the right sign. This missed our marks. Their trends across dopants, and the solution energies, are unchecked. A search with twice the effort, from another seed, found a lower form, by over 0.05 eV a cell, in 3 of 35 of the dopants' depths that keep their phase. The largest gain was 1.05 eV a cell, or 70% of their mean solution energy."], "members": [{"member": "monoclinic (P2₁/c), (-111)", "r²SCAN+rVV10": -0.345, "r²SCAN": -0.258, "PBEsol": -0.302, "LDA": -0.387, "one-shot HSE06": -0.229}, {"member": "monoclinic (P2₁/c), (001)", "note": "Its record lists doubts.", "r²SCAN+rVV10": -1.023, "r²SCAN": -1.09, "PBEsol": -1.15, "LDA": -1.168, "one-shot HSE06": -1.283}, {"member": "polar orthorhombic (Pca2₁), (100)", "note": "Its record lists doubts.", "r²SCAN+rVV10": -0.691, "r²SCAN": -0.675, "PBEsol": -0.779, "LDA": -0.922, "one-shot HSE06": -0.846}, {"member": "tetragonal (P4₂/nmc), (101)", "note": "The film leaves its phase with the dopants in the middle, so no value here counts from that. The undoped film may have such a lower form too, whether or not its own record has found one, so this doesn't show that the dopants cause it."}], "agreement": {"margin": 0.03, "all methods": {"on_each_member's_sign": {"agree": 3, "disagree": 0}, "on_each_pair's_order": {"agree": 3, "disagree": 0}}, "r²SCAN against r²SCAN+rVV10": {"on_each_member's_sign": {"agree": 3, "disagree": 0}, "on_each_pair's_order": {"agree": 3, "disagree": 0}, "mean_difference": 0.012, "mean_absolute_difference_as_percent_of_the_mean_size": 8.3, "mean_absolute_difference_in_changes_between_members_as_percent_of_their_mean_size": 22.7}, "PBEsol against r²SCAN+rVV10": {"on_each_member's_sign": {"agree": 3, "disagree": 0}, "on_each_pair's_order": {"agree": 3, "disagree": 0}, "mean_difference": -0.0573, "mean_absolute_difference_as_percent_of_the_mean_size": 12.5, "mean_absolute_difference_in_changes_between_members_as_percent_of_their_mean_size": 25.1}, "LDA against r²SCAN+rVV10": {"on_each_member's_sign": {"agree": 3, "disagree": 0}, "on_each_pair's_order": {"agree": 3, "disagree": 0}, "mean_difference": -0.139, "mean_absolute_difference_as_percent_of_the_mean_size": 20.3, "mean_absolute_difference_in_changes_between_members_as_percent_of_their_mean_size": 27.9}, "one-shot HSE06 against r²SCAN+rVV10": {"on_each_member's_sign": {"agree": 3, "disagree": 0}, "on_each_pair's_order": {"agree": 3, "disagree": 0}, "mean_difference": -0.0997, "mean_absolute_difference_as_percent_of_the_mean_size": 25.8, "mean_absolute_difference_in_changes_between_members_as_percent_of_their_mean_size": 55.5}}}, {"quantity": "the segregation energy from the second to the top layer, in eV for each atom of the first-named dopant", "methods_and_checks": ["Single points, in VASP unless another code is named, on r²SCAN+rVV10 structures that the learned potential PET-MAD searched, at 0 K with static nuclei. One-shot HSE06 is HSE06's energy and levels on r²SCAN+rVV10's orbitals, without self-consistency. Each member is in the lowest form that was found to keep its phase and its dopants' depth, and their sites in those needn't be alike. r²SCAN+rVV10's segregation energies, against 4 estimated from annealed surfaces (Y in ZrO2 and Al2O3, Ca in MgO and Mg in Al2O3): 143% off on average (our mark is 50%), and 3 are too large in size; 4 of 4 have the right sign. This missed our marks. Their trends across dopants, and the solution energies, are unchecked. A search with twice the effort, from another seed, found a lower form, by over 0.05 eV a cell, in 3 of 35 of the dopants' depths that keep their phase. The largest gain was 1.05 eV a cell, or 70% of their mean solution energy."], "members": [{"member": "monoclinic (P2₁/c), (-111)", "r²SCAN+rVV10": -2.713, "r²SCAN": -2.804, "PBEsol": -2.562, "LDA": -2.529, "one-shot HSE06": -2.891}, {"member": "monoclinic (P2₁/c), (001)", "note": "Its record lists doubts.", "r²SCAN+rVV10": -2.301, "r²SCAN": -2.212, "PBEsol": -1.998, "LDA": -2.199, "one-shot HSE06": -2.071}, {"member": "polar orthorhombic (Pca2₁), (100)", "note": "Its record lists doubts.", "r²SCAN+rVV10": -2.146, "r²SCAN": -2.067, "PBEsol": -1.795, "LDA": -1.859, "one-shot HSE06": -1.912}, {"member": "tetragonal (P4₂/nmc), (101)", "note": "The film leaves its phase with the dopants in the middle, so no value here counts from that. The undoped film may have such a lower form too, whether or not its own record has found one, so this doesn't show that the dopants cause it.", "r²SCAN+rVV10": -1.963, "r²SCAN": -1.857, "PBEsol": -1.781, "LDA": -1.975, "one-shot HSE06": -1.839}], "agreement": {"margin": 0.03, "all methods": {"on_each_member's_sign": {"agree": 4, "disagree": 0}, "on_each_pair's_order": {"agree": 5, "disagree": 1}}, "r²SCAN against r²SCAN+rVV10": {"on_each_member's_sign": {"agree": 4, "disagree": 0}, "on_each_pair's_order": {"agree": 6, "disagree": 0}, "mean_difference": 0.0458, "mean_absolute_difference_as_percent_of_the_mean_size": 4.0, "mean_absolute_difference_in_changes_between_members_as_percent_of_their_mean_size": 25.0}, "PBEsol against r²SCAN+rVV10": {"on_each_member's_sign": {"agree": 4, "disagree": 0}, "on_each_pair's_order": {"agree": 5, "disagree": 0, "too_close_to_tell": 1}, "mean_difference": 0.247, "mean_absolute_difference_as_percent_of_the_mean_size": 10.8, "mean_absolute_difference_in_changes_between_members_as_percent_of_their_mean_size": 30.0}, "LDA against r²SCAN+rVV10": {"on_each_member's_sign": {"agree": 4, "disagree": 0}, "on_each_pair's_order": {"agree": 5, "disagree": 1}, "mean_difference": 0.14, "mean_absolute_difference_as_percent_of_the_mean_size": 6.4, "mean_absolute_difference_in_changes_between_members_as_percent_of_their_mean_size": 40.7}, "one-shot HSE06 against r²SCAN+rVV10": {"on_each_member's_sign": {"agree": 4, "disagree": 0}, "on_each_pair's_order": {"agree": 6, "disagree": 0}, "mean_difference": 0.103, "mean_absolute_difference_as_percent_of_the_mean_size": 8.4, "mean_absolute_difference_in_changes_between_members_as_percent_of_their_mean_size": 55.8}}}, {"quantity": "the solution energy in the middle, against the dopants' and the host's own compounds, in eV for each atom of the first-named dopant", "methods_and_checks": ["Single points, in VASP unless another code is named, on r²SCAN+rVV10 structures that the learned potential PET-MAD searched, at 0 K with static nuclei. One-shot HSE06 is HSE06's energy and levels on r²SCAN+rVV10's orbitals, without self-consistency. Each member is in the lowest form that was found to keep its phase and its dopants' depth, and their sites in those needn't be alike. r²SCAN+rVV10's segregation energies, against 4 estimated from annealed surfaces (Y in ZrO2 and Al2O3, Ca in MgO and Mg in Al2O3): 143% off on average (our mark is 50%), and 3 are too large in size; 4 of 4 have the right sign. This missed our marks. Their trends across dopants, and the solution energies, are unchecked. A search with twice the effort, from another seed, found a lower form, by over 0.05 eV a cell, in 3 of 35 of the dopants' depths that keep their phase. The largest gain was 1.05 eV a cell, or 70% of their mean solution energy."], "members": [{"member": "monoclinic (P2₁/c), (-111)", "r²SCAN+rVV10": 1.937, "r²SCAN": 1.964, "PBEsol": 1.746, "LDA": 1.693, "one-shot HSE06": 1.979}, {"member": "monoclinic (P2₁/c), (001)", "note": "Its record lists doubts.", "r²SCAN+rVV10": 1.503, "r²SCAN": 1.599, "PBEsol": 1.356, "LDA": 1.228, "one-shot HSE06": 1.673}, {"member": "polar orthorhombic (Pca2₁), (001), with 2 × (OH⁻ added on the polarisation's positive face and H⁺ added on its negative one)", "note": "Its record lists doubts. With the dopants in the middle, the bonds of a face's layer change by 0.46 Å, though the film passes our mark, so the values that count from it include that rearrangement. Its top is the polarisation's negative face.", "r²SCAN+rVV10": 0.55, "r²SCAN": 0.433, "PBEsol": 0.237, "LDA": 0.268, "one-shot HSE06": 0.286}, {"member": "polar orthorhombic (Pca2₁), (100)", "note": "Its record lists doubts.", "r²SCAN+rVV10": 1.549, "r²SCAN": 1.546, "PBEsol": 1.287, "LDA": 1.248, "one-shot HSE06": 1.567}, {"member": "tetragonal (P4₂/nmc), (101)", "note": "The film leaves its phase with the dopants in the middle, so no value here counts from that. The undoped film may have such a lower form too, whether or not its own record has found one, so this doesn't show that the dopants cause it."}], "agreement": {"margin": 0.03, "all methods": {"on_each_member's_sign": {"agree": 4, "disagree": 0}, "on_each_pair's_order": {"agree": 5, "disagree": 1}}, "r²SCAN against r²SCAN+rVV10": {"on_each_member's_sign": {"agree": 4, "disagree": 0}, "on_each_pair's_order": {"agree": 5, "disagree": 1}, "mean_difference": 0.00075, "mean_absolute_difference_as_percent_of_the_mean_size": 4.4, "mean_absolute_difference_in_changes_between_members_as_percent_of_their_mean_size": 15.9}, "PBEsol against r²SCAN+rVV10": {"on_each_member's_sign": {"agree": 4, "disagree": 0}, "on_each_pair's_order": {"agree": 5, "disagree": 1}, "mean_difference": -0.228, "mean_absolute_difference_as_percent_of_the_mean_size": 16.5, "mean_absolute_difference_in_changes_between_members_as_percent_of_their_mean_size": 13.5}, "LDA against r²SCAN+rVV10": {"on_each_member's_sign": {"agree": 4, "disagree": 0}, "on_each_pair's_order": {"agree": 5, "disagree": 0, "too_close_to_tell": 1}, "mean_difference": -0.275, "mean_absolute_difference_as_percent_of_the_mean_size": 19.9, "mean_absolute_difference_in_changes_between_members_as_percent_of_their_mean_size": 4.2}, "one-shot HSE06 against r²SCAN+rVV10": {"on_each_member's_sign": {"agree": 4, "disagree": 0}, "on_each_pair's_order": {"agree": 5, "disagree": 1}, "mean_difference": -0.0085, "mean_absolute_difference_as_percent_of_the_mean_size": 8.9, "mean_absolute_difference_in_changes_between_members_as_percent_of_their_mean_size": 31.5}}}, {"quantity": "the solution energy in the top layer, against the dopants' and the host's own compounds, in eV for each atom of the first-named dopant", "methods_and_checks": ["Single points, in VASP unless another code is named, on r²SCAN+rVV10 structures that the learned potential PET-MAD searched, at 0 K with static nuclei. One-shot HSE06 is HSE06's energy and levels on r²SCAN+rVV10's orbitals, without self-consistency. Each member is in the lowest form that was found to keep its phase and its dopants' depth, and their sites in those needn't be alike. r²SCAN+rVV10's segregation energies, against 4 estimated from annealed surfaces (Y in ZrO2 and Al2O3, Ca in MgO and Mg in Al2O3): 143% off on average (our mark is 50%), and 3 are too large in size; 4 of 4 have the right sign. This missed our marks. Their trends across dopants, and the solution energies, are unchecked. A search with twice the effort, from another seed, found a lower form, by over 0.05 eV a cell, in 3 of 35 of the dopants' depths that keep their phase. The largest gain was 1.05 eV a cell, or 70% of their mean solution energy."], "members": [{"member": "monoclinic (P2₁/c), (-111)", "r²SCAN+rVV10": -1.121, "r²SCAN": -1.099, "PBEsol": -1.118, "LDA": -1.224, "one-shot HSE06": -1.141}, {"member": "monoclinic (P2₁/c), (001)", "note": "Its record lists doubts.", "r²SCAN+rVV10": -1.821, "r²SCAN": -1.702, "PBEsol": -1.791, "LDA": -2.14, "one-shot HSE06": -1.68}, {"member": "polar orthorhombic (Pca2₁), (001), with 2 × (OH⁻ added on the polarisation's positive face and H⁺ added on its negative one)", "note": "Its record lists doubts. With the dopants in the middle, the bonds of a face's layer change by 0.46 Å, though the film passes our mark, so the values that count from it include that rearrangement. Its top is the polarisation's negative face.", "r²SCAN+rVV10": -2.156, "r²SCAN": -2.141, "PBEsol": -2.129, "LDA": -2.284, "one-shot HSE06": -2.188}, {"member": "polar orthorhombic (Pca2₁), (100)", "note": "Its record lists doubts.", "r²SCAN+rVV10": -1.288, "r²SCAN": -1.196, "PBEsol": -1.286, "LDA": -1.533, "one-shot HSE06": -1.191}, {"member": "tetragonal (P4₂/nmc), (101)", "note": "The film leaves its phase with the dopants in the middle, so no value here counts from that. The undoped film may have such a lower form too, whether or not its own record has found one, so this doesn't show that the dopants cause it.", "r²SCAN+rVV10": -1.888, "r²SCAN": -1.914, "PBEsol": -1.923, "LDA": -2.045, "one-shot HSE06": -2.051}], "agreement": {"margin": 0.03, "all methods": {"on_each_member's_sign": {"agree": 5, "disagree": 0}, "on_each_pair's_order": {"agree": 9, "disagree": 1}}, "r²SCAN against r²SCAN+rVV10": {"on_each_member's_sign": {"agree": 5, "disagree": 0}, "on_each_pair's_order": {"agree": 10, "disagree": 0}, "mean_difference": 0.0444, "mean_absolute_difference_as_percent_of_the_mean_size": 3.3, "mean_absolute_difference_in_changes_between_members_as_percent_of_their_mean_size": 13.7}, "PBEsol against r²SCAN+rVV10": {"on_each_member's_sign": {"agree": 5, "disagree": 0}, "on_each_pair's_order": {"agree": 10, "disagree": 0}, "mean_difference": 0.0054, "mean_absolute_difference_as_percent_of_the_mean_size": 1.2, "mean_absolute_difference_in_changes_between_members_as_percent_of_their_mean_size": 5.8}, "LDA against r²SCAN+rVV10": {"on_each_member's_sign": {"agree": 5, "disagree": 0}, "on_each_pair's_order": {"agree": 9, "disagree": 1}, "mean_difference": -0.19, "mean_absolute_difference_as_percent_of_the_mean_size": 11.5, "mean_absolute_difference_in_changes_between_members_as_percent_of_their_mean_size": 20.6}, "one-shot HSE06 against r²SCAN+rVV10": {"on_each_member's_sign": {"agree": 5, "disagree": 0}, "on_each_pair's_order": {"agree": 10, "disagree": 0}, "mean_difference": 0.0046, "mean_absolute_difference_as_percent_of_the_mean_size": 5.5, "mean_absolute_difference_in_changes_between_members_as_percent_of_their_mean_size": 27.6}}}, {"quantity": "the change in the top's vacuum level over the bottom's, with the dopants in the top layer, in eV", "methods_and_checks": [{"for": ["monoclinic (P2₁/c), (-111)", "monoclinic (P2₁/c), (001)", "polar orthorhombic (Pca2₁), (100)", "tetragonal (P4₂/nmc), (101)"], "about": "Single points, in VASP unless another code is named, on r²SCAN+rVV10 structures that the learned potential PET-MAD searched, at 0 K with static nuclei. One-shot HSE06 is HSE06's energy and levels on r²SCAN+rVV10's orbitals, without self-consistency. Each member is in the lowest form that was found to keep its phase and its dopants' depth, and their sites in those needn't be alike. It hasn't been checked against measurements. A search with twice the effort, from another seed, found a lower form, by over 0.05 eV a cell, in 3 of 35 of the dopants' depths that keep their phase. The largest gain was 1.05 eV a cell, or 70% of their mean solution energy. A doped film often has several nearly tied forms, and which is lowest can change the vacuum's step by 1 eV, or as much as its whole size."}, {"for": ["polar orthorhombic (Pca2₁), (001), with 2 × (OH⁻ added on the polarisation's positive face and H⁺ added on its negative one)"], "about": "Single points, in VASP unless another code is named, on r²SCAN+rVV10 structures that the learned potential PET-MAD searched, at 0 K with static nuclei. One-shot HSE06 is HSE06's energy and levels on r²SCAN+rVV10's orbitals, without self-consistency. Each member is in the lowest form that was found to keep its phase and its dopants' depth, and their sites in those needn't be alike. It hasn't been checked against measurements. A search with twice the effort, from another seed, found a lower form, by over 0.05 eV a cell, in 3 of 35 of the dopants' depths that keep their phase. The largest gain was 1.05 eV a cell, or 70% of their mean solution energy. With hydrogen on the faces, the levels depend on which of several nearly tied arrangements is lowest. In 33 of our first 94 watered films with several forms, those within 0.1 eV of each other differed by over 0.5 eV in the vacuum's step, and by up to 1.9 eV, or 30% of an ionisation energy. A doped film often has several nearly tied forms, and which is lowest can change the vacuum's step by 1 eV, or as much as its whole size."}], "members": [{"member": "monoclinic (P2₁/c), (-111)", "r²SCAN+rVV10": -1.83, "r²SCAN": -1.83, "PBEsol": -1.77}, {"member": "monoclinic (P2₁/c), (001)", "note": "Its record lists doubts. "}, {"member": "polar orthorhombic (Pca2₁), (001), with 2 × (OH⁻ added on the polarisation's positive face and H⁺ added on its negative one)", "note": "Its record lists doubts. With the dopants in the middle, the bonds of a face's layer change by 0.46 Å, though the film passes our mark, so the values that count from it include that rearrangement. Its top is the polarisation's negative face.", "r²SCAN+rVV10": 0.46, "r²SCAN": 0.46, "PBEsol": 0.45, "LDA": 0.47}, {"member": "polar orthorhombic (Pca2₁), (100)", "note": "Its record lists doubts.", "r²SCAN+rVV10": -1.85, "r²SCAN": -1.86, "PBEsol": -1.77, "LDA": -1.77}, {"member": "tetragonal (P4₂/nmc), (101)", "note": "The film leaves its phase with the dopants in the middle, so no value here counts from that. The undoped film may have such a lower form too, whether or not its own record has found one, so this doesn't show that the dopants cause it.", "r²SCAN+rVV10": -1.23, "r²SCAN": -1.23, "PBEsol": -1.2, "LDA": -1.22}]}]}